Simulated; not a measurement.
{"formula": "Na2PbF6", "space_group": "P4_2/mnm", "property": "spin–orbit splittings at the band edges", "method": {"name": "r²SCAN with spin–orbit coupling", "program": "dft", "known_error": "In our tests on 11 semiconductors with no atom heavier than tellurium, r²SCAN's split-off energies were typically 5% under the measured ones (in Carrier and Wei, arXiv:cond-mat/0403409), while its gaps are usually too narrow, and its spin splittings have had only one test against measurement (Sakano et al., arXiv:1205.3005)."}, "notes": ["The bands, and so the gap, were made self-consistent with spin–orbit coupling, with no atom moved.", "The crystal has an inversion, which with time reversal keeps every level twofold, so no band's spins are split.", "The remaining notes are on the crystal's structure and ground state.", "The gap of a halide in r²SCAN is typically 25 to 35% too narrow, by our tests."], "values": {"r²SCAN_gap_without_the_coupling_eV": 4.21, "r²SCAN_gap_with_the_coupling_eV": 4.24, "valence_top_at": "Γ", "conduction_bottom_at": "Γ", "valence_spin_splitting_meV": 0, "valence_spin_splitting_coefficient_α_eV_Å": 0, "conduction_spin_splitting_meV": 0, "conduction_spin_splitting_coefficient_α_eV_Å": 0}, "structure": {"cell": {"a": 5.112, "c": 10.297}, "sites": [["Na", "4e", 0, 0, 0.3354], ["Pb", "2a", 0, 0, 0], ["F", "4f", 0.2876, 0.2876, 0], ["F", "8j", 0.3105, 0.3105, 0.3483]], "relaxed_in": "r²SCAN", "starting_structure": "a calculated one from the Alexandria database"}, "ground_state": {"method": "r²SCAN", "program": "dft", "energy_above_hull_meV_per_atom": 0, "magnetic_order": "none"}, "notes_on_the_results": {"notes": ["Without the coupling, neither edge is a threefold level that lies clear of the other bands, so no split-off energy is given."]}, "run_times": {"this_property": ["r²SCAN+SOC single point with band energies (18 atoms, 75 k-points, with a search for the band edges over many further k-points): 20 s on 16 vCPUs (Intel Xeon)."]}}